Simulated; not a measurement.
{"title": "Diffusion of O through TiC, as an interstitial", "series": ["Light impurities in TiC, between the sites", "O in conducting carbides, between the sites"], "method": "Plane-wave PAW DFT in VASP 6.6.1, in a neutral periodic cell of the ideal crystal, of fixed size, with no spin–orbit coupling. The supercells have no spin, though PBEsol tested the guest's main structures for a moment. The learned potentials PET-OMat-S 1.0 and PET-MAD-S 1.6 proposed structures and shaped the optimiser's steps, and give none of the values. r²SCAN relaxed them with quicker settings: a coarse 2×2×2 k-mesh, a smearing of 0.2 eV, a cutoff of 400 eV, and softer PAW datasets, some with fewer semicore shells. Those also gave the guest's force constants, by central differences with the host held still. Its final energies are single points at 500 eV, with the recommended or harder datasets, on a 5×5×5 mesh in the coarse mesh's density (Harris's energy), extrapolated from a smearing of 0.1 eV to none. For those each structure was given any symmetry that it had within 0.1 Å, and stretched to those datasets' lattice, which was relaxed at 800 eV. r²SCAN+rVV10, PBEsol and RPBE gave single points at those structures on the coarse mesh, stretched to each one's own lattice (for r²SCAN+rVV10 only to first order, by the pressure), and take r²SCAN's correction for the mesh and its force constants. Each relaxed its own gases and elements.", "search": "Between them the potentials found 37 forms and tried 227 paths. r²SCAN's runs on those that could matter numbered 71 for single points, 3 for relaxations and 7 for searches for saddles. Each new saddle that converged was followed down to its ends. Twenty random cases were searched again, harder and from another seed but with the same potentials. They gave no path that was over 0.02 eV (1%) lower. The guest may push out a host atom that stays near, but the crystal has no other defect. In a real film, grain boundaries are often much faster than the lattice.", "definitions": "A migration barrier is the highest saddle of the lowest path found on which the guest can travel without end in those directions, over its lowest form. Directions are on the conventional cell's three axes. The diffusivity is a lone interstitial's, from harmonic transition-state theory for each hop found, summed over the crystal's network of them. It counts only the guest's own vibrations, and leaves out the host's, tunnelling, recrossing, expansion, melting and changes of phase. The theory fails where a barrier is under a few kT, and an error of 0.1 eV is 0.75 decades at 400 °C. The activation energy and D₀ are those of the tangent to ln D against 1/kT. The permeability is the interstitials' steady flux times a film's thickness, with 1 bar of each named gas on one side and no guest on the other. It assumes a dilute solution, surfaces in equilibrium with the gases, and that no compound of the guest forms, so under a reactive gas it's only a coefficient, to be scaled down to the guest's real activity. A relaxation volume is the defect's swelling of the crystal at a fixed shape: the rise in the cell's pressure times its volume, over the bulk modulus for an even scaling of the perfect crystal. A free crystal's can differ much where the crystal is anisotropic or its atoms shift under pressure, and a small one even in sign. The strain energy is roughly what the even swelling would release, and hasn't been taken off.", "known_errors": "The main method was set against measurements of B, C, N or O in compounds: 1 of its activation energies was off by 8% (0.17 eV too high). That had too few cases for a verdict. Any other quantity here is unchecked. In tests, a still finer mesh moved barriers by up to 0.04 eV (3%) in eight cases, harder datasets at 600 eV by up to 0.01 eV (1%) in six, and a self-consistent density by as much in five. The fine mesh's own correction can be 0.2 eV (about 10%), so the path that the coarse one chose may not be quite the lowest. The cell's size wasn't tested. Relaxation volumes come from the coarse mesh, and were up to 12% off for five interstitials, and probably about 20% for copper's vacancy, though one doubtful test gave 50%. A hop that seemed to lie well under the highest had only one single point, which can miss its top.", "doubts": ["Some of these results are doubtful; see the notes after them."], "host": {"name": "TiC", "structure": "rock salt", "space_group": "Fm-3m (225)", "r²SCAN lattice constants, Å": [4.333, 4.333, 4.333], "r²SCAN bulk modulus, under a uniform stretch with no relaxation, GPa": 262, "supercell": "128 sites, about 12 Å or more from their images", "formation energy, eV per atom": {"r²SCAN": -1.03, "r²SCAN+rVV10": -1.05, "PBEsol": -0.92, "RPBE": -0.87}, "r²SCAN mean Bader charges, e": {"Ti": 1.76, "C": -1.76}}, "traps": "In r²SCAN, the C vacancy binds this guest by 4.19 eV. In r²SCAN, the Ti vacancy binds this guest by 3.98 eV. That vacancy isn't a plain one: when alone a host atom leaves its site, and with the guest a host atom leaves its site. With vacancies in equilibrium, r²SCAN has at most about 10^-24 of the guests as interstitials at 400 °C. So a measured diffusivity would be that much lower, unless the guest moves faster with vacancies, which wasn't calculated. Such traps lower the effective diffusivity, but not the steady permeation by interstitials.", "values": {"migration barrier in all three dimensions, eV": {"static": {"r²SCAN": 4.3, "r²SCAN+rVV10": 4.28, "PBEsol": 4.27, "RPBE": 4.16}, "with zero-point energies": {"r²SCAN": 4.29, "r²SCAN+rVV10": 4.27, "PBEsol": 4.26, "RPBE": 4.15}}, "agreement": "r²SCAN, r²SCAN+rVV10, PBEsol and RPBE put the lowest static barrier from 4.16 to 4.30 eV, a spread of 3% of r²SCAN's value.", "diffusivity": {"log₁₀ D, with D in m²/s": {"100 °C": {"r²SCAN": -65.8, "r²SCAN+rVV10": -65.6, "PBEsol": -65.4, "RPBE": -63.9}, "400 °C": {"r²SCAN": -39.9, "r²SCAN+rVV10": -39.8, "PBEsol": -39.7, "RPBE": -38.9}, "800 °C": {"r²SCAN": -27.9, "r²SCAN+rVV10": -27.8, "PBEsol": -27.8, "RPBE": -27.3}}, "activation energy at 400 °C, eV": {"r²SCAN": 4.3, "r²SCAN+rVV10": 4.28, "PBEsol": 4.27, "RPBE": 4.16}, "log₁₀ D₀ at 400 °C, with D₀ in m²/s": {"r²SCAN": -7.7, "r²SCAN+rVV10": -7.7, "PBEsol": -7.7, "RPBE": -7.7}}, "log₁₀ of the permeability, in atoms m⁻¹ s⁻¹": {"under O₂": {"100 °C": {"r²SCAN": -25.5, "r²SCAN+rVV10": -24.3, "PBEsol": -23.2, "RPBE": -28.9}, "400 °C": {"r²SCAN": -6.4, "r²SCAN+rVV10": -5.8, "PBEsol": -5.1, "RPBE": -8.3}, "800 °C": {"r²SCAN": 2.5, "r²SCAN+rVV10": 2.9, "PBEsol": 3.3, "RPBE": 1.3}}, "under H₂O and H₂": {"100 °C": {"r²SCAN": -53.7, "r²SCAN+rVV10": -52.6, "PBEsol": -53.5, "RPBE": -55.7}, "400 °C": {"r²SCAN": -20.9, "r²SCAN+rVV10": -20.3, "PBEsol": -20.8, "RPBE": -22.0}, "800 °C": {"r²SCAN": -5.6, "r²SCAN+rVV10": -5.2, "PBEsol": -5.5, "RPBE": -6.3}}}}, "the lowest form, in r²SCAN": {"form": "The guest is on a site of C, 0.2 Å from its centre. An atom of C (2.5 Å from the guest) lies off the sites, or shares one.", "guest's nearest atoms' distances, Å": {"Ti": [2.11, 2.11, 2.11, 2.36, 2.36, 2.36], "C": [2.48]}, "guest's Bader charge, e": -1.35, "guest's Bader volume, Å³": 10.6, "quanta of the guest's vibrations, meV": [49, 49, 56], "relaxation volume, Å³": 6.2, "strain energy of the fixed cell, eV": 0.02, "atoms around the guest (x y z from it, Å)": "Ti -2.10 -0.09 0.09; Ti 0.09 -0.09 -2.10; Ti 0.09 2.10 0.09; Ti 0.02 -2.36 0.02; Ti 0.02 -0.02 2.36; Ti 2.36 -0.02 0.02; C 1.43 -1.43 1.43; C -2.06 -0.10 -2.06; C -2.06 2.06 0.10; C 0.10 2.06 -2.06; C 0.11 2.05 2.28; C 0.11 -2.28 -2.05; C 2.28 2.05 0.11; C 2.28 -0.11 -2.05; C -2.05 -2.28 0.11; C -2.05 -0.11 2.28; C 2.18 -0.30 2.18; C 2.18 -2.18 0.30; C 0.30 -2.18 2.18"}, "the highest saddle for travel in all three dimensions, in r²SCAN": {"on a hop in which": "the guest moves 0.81 Å", "form": "The guest lies 1.7 Å from the nearest site, which is one of C.", "guest's nearest atoms' distances, Å": {"C": [1.91, 2.17, 2.17, 2.17], "Ti": [1.93, 1.93, 1.93, 2.05]}, "guest's Bader charge, e": -1.08, "guest's Bader volume, Å³": 7.3, "quanta of the guest's vibrations across the path, meV": [71, 71], "relaxation volume, Å³": 9.3, "strain energy of the fixed cell, eV": 0.05, "atoms around the guest (x y z from it, Å)": "C 1.10 -1.10 -1.10; Ti -1.25 -1.04 -1.04; Ti 1.04 -1.04 1.25; Ti 1.04 1.25 -1.04; Ti -1.18 1.18 1.18; C -1.32 1.32 -1.11; C 1.11 1.32 1.32; C -1.32 -1.11 1.32; Ti 0.99 -3.18 -0.99; Ti 0.99 -0.99 -3.18; Ti 3.18 -0.99 -0.99"}, "path": {"about": "These hops can be repeated without end, with any steps between forms that differ by under 0.35 Å, which are taken to have no barrier and aren't listed. Energies here are r²SCAN's with the quicker settings, which can be 0.1 eV or more off, over form A, which is the lowest. A form with no energy wasn't fully relaxed in DFT, and its shape may be a learned potential's.", "forms": {"A": {"energy, eV": 0.0, "form": "The guest is on a site of C, 0.2 Å from its centre. An atom of C (2.5 Å from the guest) lies off the sites, or shares one.", "guest's nearest atoms' distances, Å": {"Ti": [2.11, 2.11, 2.11, 2.36, 2.36, 2.36], "C": [2.48]}}, "B": {"energy, eV": null, "form": "The guest is on a site of C, 0.07 Å from its centre. Site with no atom of its own within 0.7 Å: C (3.1 Å from the guest). An atom of C (2.7 Å from the guest) lies off the sites, or shares one. An atom of C (3.6 Å from the guest) lies off the sites, or shares one.", "guest's nearest atoms' distances, Å": {"Ti": [2.19, 2.19, 2.21, 2.21, 2.27, 2.34], "C": [2.68]}}, "C": {"energy, eV": 0.29, "form": "The guest is on a site of C, 0.17 Å from its centre. An atom of C (2.5 Å from the guest) lies off the sites, or shares one.", "guest's nearest atoms' distances, Å": {"Ti": [2.12, 2.13, 2.13, 2.32, 2.32, 2.43], "C": [2.48]}}, "D": {"energy, eV": 3.14, "form": "The guest lies 1.06 Å from the nearest site, which is one of C.", "guest's nearest atoms' distances, Å": {"C": [1.33]}}, "E": {"energy, eV": null, "form": "The guest lies 1.87 Å from the nearest site, which is one of C.", "guest's nearest atoms' distances, Å": {"Ti": [1.95, 1.95, 1.95, 1.95], "C": [2.12, 2.12, 2.13, 2.13]}}}, "hops": [{"from": "A", "to": "B", "top, eV": null, "note": "No saddle was shown to join these forms. The path is a learned potential's or a straight one, which DFT checked only by single points."}, {"from": "B", "to": "A", "top, eV": null, "note": "No saddle was shown to join these forms. The path is a learned potential's or a straight one, which DFT checked only by single points."}, {"from": "A", "to": "C", "top, eV": null, "note": "No saddle was shown to join these forms. The path is a learned potential's or a straight one, which DFT checked only by single points."}, {"from": "C", "to": "D", "in which": "an atom of C moves 2.06 Å", "top, eV": 4.3}, {"from": "D", "to": "E", "in which": "the guest moves 0.81 Å", "top, eV": 4.38}, {"from": "E", "to": "D", "in which": "the guest moves 0.81 Å", "top, eV": 4.38}, {"from": "D", "to": "C", "in which": "an atom of C moves 2.06 Å", "top, eV": 4.3}, {"from": "C", "to": "A", "top, eV": null, "note": "No saddle was shown to join these forms. The path is a learned potential's or a straight one, which DFT checked only by single points."}]}, "notes_on_the_results": {"doubts": ["So high a barrier has many rival paths, and may be too high."]}, "run_times": ["a perfect crystal, relaxed in r²SCAN in VASP, 4 runs (2 atoms): 58 to 251 s each on 32 vCPUs (AMD EPYC).", "a perfect crystal, relaxed in PBEsol in VASP, 3 runs (2 atoms): 49 to 151 s each on 32 vCPUs (AMD EPYC, Intel Xeon).", "a perfect crystal, relaxed in RPBE in VASP, 3 runs (2 atoms): 35 to 138 s each on 32 vCPUs (AMD EPYC, Intel Xeon).", "a perfect crystal, relaxed in r²SCAN+rVV10 in VASP, 3 runs (2 atoms): 68 to 262 s each on 32 vCPUs (AMD EPYC, Intel Xeon).", "a reference gas, relaxed in r²SCAN in VASP, with its vibrations, 3 runs (2 to 3 atoms): 197 to 478 s each on 16 vCPUs (AMD EPYC).", "a reference gas, relaxed in PBEsol in VASP, with its vibrations, 3 runs (2 to 3 atoms): 195 to 297 s each on 16 vCPUs (AMD EPYC, Intel Xeon).", "a reference gas, relaxed in RPBE in VASP, with its vibrations, 3 runs (2 to 3 atoms): 90 to 297 s each on 16 vCPUs (AMD EPYC, Intel Xeon).", "a reference gas, relaxed in r²SCAN+rVV10 in VASP, with its vibrations, 3 runs (2 to 3 atoms): 550 to 1,077 s each on 16 vCPUs (AMD EPYC).", "single points in r²SCAN and r²SCAN+rVV10 in VASP, with Bader charges by critic2, and r²SCAN's levels on the fine mesh, 4 runs (128 to 129 atoms): 2,370 to 4,914 s each on 32 vCPUs (AMD EPYC).", "a PBEsol single point in VASP, on the coarse mesh, 4 runs (128 to 129 atoms): 755 to 1,112 s each on 16 vCPUs (AMD EPYC, Intel Xeon).", "a RPBE single point in VASP, on the coarse mesh, 4 runs (128 to 129 atoms): 842 to 1,604 s each on 16 vCPUs (AMD EPYC, Intel Xeon).", "a search for forms and paths with the learned potential PET-OMat-S 1.0, which only proposes structures (129 atoms): 2,696 s on 8 vCPUs (AMD EPYC).", "a search for forms and paths with the learned potential PET-MAD-S 1.6, which only proposes structures (129 atoms): 5,362 s on 8 vCPUs (AMD EPYC).", "the choice of the next runs, with any further paths from the learned potential PET-OMat-S 1.0, 14 runs: 4 to 255 s each on 4 vCPUs (AMD EPYC, Intel Xeon).", "a r²SCAN single point in VASP, to screen a proposed structure, 71 runs (129 atoms): 502 to 1,447 s each on 16 vCPUs (AMD EPYC, Intel Xeon).", "a r²SCAN relaxation in VASP, with the guest's force constants, 3 runs (129 atoms): 2,017 to 2,328 s each on 32 vCPUs (AMD EPYC, Intel Xeon).", "a r²SCAN search for a saddle in VASP, with the guest's force constants and a descent to its ends, 4 runs (129 atoms): 801 to 9,159 s each on 32 vCPUs (AMD EPYC, Intel Xeon).", "a r²SCAN search for a saddle in VASP, from an elastic band, with the guest's force constants and a descent to its ends, 3 runs (129 atoms): 8,237 to 15,430 s each on 32 vCPUs (AMD EPYC, Intel Xeon).", "PBEsol single points in VASP, with and without spin, 2 runs (129 atoms): 1,691 to 1,711 s each on 16 vCPUs (AMD EPYC, Intel Xeon)."]}